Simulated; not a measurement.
{"formula": "Sr2PdPtGa4", "space_group": "Amm2", "property": "relaxed structure and formation energy", "method": {"name": "r²SCAN", "program": "dft", "known_error": "On alloys and other crystals with few anions or none in our tests, it missed measured formation enthalpies by 0.05 eV per atom and volumes by 1.5% on average. Its competing phases and elements may have used any of our builds. Put on one zero, their energies agreed within 0.13 meV per atom in nine of ten, but about one magnetic run in fifty ended in another state."}, "notes": ["A learned potential took the relaxation's first steps, and DFT finished it. No distortion of lower symmetry was looked for, except any that an order of spins or orbitals brings, so the crystal may be unstable against one.", "The values with spin–orbit coupling rest on a further run, with no atom moved. All the others leave it out.", "The hull is built from a list of measured and predicted phases of these elements, in the same method. Most of those were relaxed by a learned potential and then loosely by DFT, which in a few left the potential's cell as it was.", "In our tests the cohesive energies of 22 transition metals missed by 0.4 eV per atom on average, and a compound carries its elements' errors in proportion.", "The states at the Fermi level are averaged over about 0.1 eV.", "A label such as Sr1 counts that element's sites, in the structure's order.", "The formation energy is relative to fcc Sr (ferromagnetic in r²SCAN, unlike the real metal; the moments lower that metal by about 8 meV per Sr atom), fcc Pd (ferromagnetic in r²SCAN, unlike the real metal; the moments lower that metal by about 10 meV per Pd atom), fcc Pt and α-Ga.", "Our list of phases has no other structure of this formula, so none was compared."], "structure": {"cell": {"a": 7.359, "b": 4.21, "c": 11.228}, "sites": [["Sr", "2a", 0, 0, 0], ["Sr", "2b", 0.5, 0, 0.1071], ["Pd", "2a", 0, 0, 0.2726], ["Pt", "2b", 0.5, 0, 0.8332], ["Ga", "4c", 0.1921, 0, 0.7226], ["Ga", "4c", 0.3082, 0, 0.3826]], "relaxed_in": "r²SCAN", "before_relaxation": {"source": "a calculated one from the Open Quantum Materials Database", "space_group": "Amm2", "cell": {"a": 7.47, "b": 4.237, "c": 11.265}, "sites": [["Sr", "2a", 0, 0, 0], ["Sr", "2b", 0.5, 0, 0.105], ["Pd", "2a", 0, 0, 0.274], ["Pt", "2b", 0.5, 0, 0.8296], ["Ga", "4c", 0.1928, 0, 0.7193], ["Ga", "4c", 0.3075, 0, 0.3836]]}}, "values": {"formation_energy_eV_per_atom": -0.735, "energy_above_hull_meV_per_atom": 37, "cohesive_energy_eV_per_atom": 3.83, "band_gap_eV": 0.0, "states_at_fermi_level_per_eV_per_atom": 0.44, "unenhanced_sommerfeld_coefficient_mJ_per_K2_per_mol_of_atoms": 1.03, "density_g_per_cm3": 7.21, "volume_Å3_per_atom": 21.74, "magnetic_order": "none", "formation_energy_with_spin_orbit_eV_per_atom": -0.729, "band_gap_with_spin_orbit_eV": 0.0, "states_at_fermi_level_with_spin_orbit_per_eV_per_atom": 0.44, "dimensions_of_bonding": 3, "is_polar": true, "nearest_neighbours_Å": {"Pd–Ga": 2.58, "Pt–Ga": 2.58, "Sr–Pd": 3.06, "Sr–Pt": 3.08}, "neighbours": {"Sr1": "3 Pd (1 at 3.06 and 2 at 3.31 Å), 10 Ga (4 at 3.36, 2 at 3.42 and 4 at 3.56 Å) and 2 Sr at 3.87 Å", "Sr2": "3 Pt (1 at 3.08 and 2 at 3.30 Å), 10 Ga (4 at 3.35, 2 at 3.40 and 4 at 3.57 Å) and 2 Sr at 3.87 Å", "Pd": "6 Ga (2 at 2.58 and 4 at 2.60 Å) and 3 Sr (1 at 3.06 and 2 at 3.31 Å)", "Pt": "6 Ga (2 at 2.58 and 4 at 2.59 Å) and 3 Sr (1 at 3.08 and 2 at 3.30 Å)", "Ga1": "1 Pt at 2.58 Å, 2 Pd at 2.60 Å, 3 Ga (1 at 2.83 and 2 at 2.90 Å) and 5 Sr (2 at 3.35, 1 at 3.42 and 2 at 3.56 Å)", "Ga2": "1 Pd at 2.58 Å, 2 Pt at 2.59 Å, 3 Ga (1 at 2.82 and 2 at 2.90 Å) and 5 Sr (2 at 3.36, 1 at 3.40 and 2 at 3.57 Å)"}, "lowest_mixture_of_other_formulas": [{"formula": "SrPdPtGa2", "space_group": "P4/nmm", "share_of_atoms": 0.625, "formation_energy_eV_per_atom": -0.874, "structure_is_from": "OQMD"}, {"formula": "SrGa2", "space_group": "P6/mmm", "share_of_atoms": 0.375, "formation_energy_eV_per_atom": -0.602, "structure_is_from": "the Materials Project"}], "energy_above_that_mixture_meV_per_atom": 37}, "notes_on_the_results": {"notes": ["No moments survive from a start with parallel spins."]}, "run_times": {"relaxation_and_ground_state": ["The learned potential PET-MAD, first guess at the structure, which DFT may not use (8 atoms): 10 s on 4 vCPUs (AMD EPYC).", "r²SCAN single point, 4 runs (8 atoms): from 11 s (240 k-points, light settings) to 26 s (540 k-points) on 4 vCPUs (AMD EPYC), summing to 75 s.", "r²SCAN relaxation, 2 runs (8 atoms): 11 s (540 k-points, 5 steps) and 12 s (240 k-points, 6 steps) on 16 vCPUs (AMD EPYC).", "r²SCAN single point with band energies (8 atoms, 300 k-points, bands at 244 k-points): 10 s on 16 vCPUs (AMD EPYC).", "r²SCAN single point with density of states (8 atoms, 108 k-points, 864-point k-mesh for the density of states): 30 s on 4 vCPUs (AMD EPYC).", "r²SCAN+SOC single point with density of states (8 atoms, 108 k-points, 864-point k-mesh for the density of states): 33 s on 16 vCPUs (AMD EPYC).", "Together these used 25 vCPU-minutes."]}}